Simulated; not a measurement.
{"formula": "Sr2FeO3Br", "space_group": "P4/nmm", "property": "core-level binding energy in X-ray photoemission", "of": {"line": "Br 3d5/2"}, "method": {"name": "HSE06 without the valence electrons' spin–orbit coupling, with a core electron taken out of one atom in a supercell of 112 atoms, and the valence electrons relaxed (ΔSCF)", "program": "dft", "known_error": "In our tests without moments, this calculation in HSE06 put 15 measured lines of elements past Ti too low by 0.4 to 2.8 eV, so only differences between one element's crystals should be set against measurements."}, "notes": ["The spins were started in the crystal's antiferromagnetic order, but without its U.", "Counted from the valence band's top, an energy tells as much of that top as of the atom's charge, and a spectrum that is counted from the Fermi level would lie higher.", "The energies are the calculation's own, with no measured line to set their scale. In the supercell, the DFT code's search for a lower state of the electrons was off. Satellites, vibrations and surfaces are left out.", "The remaining notes are on the crystal's structure and ground state.", "In our tests on oxides, the gap in r²SCAN with a U missed measured ones by 0.5 eV on average, and was about as often too wide as too narrow.", "r²SCAN+U+rVV10 can choose the wrong magnetic order, or give one to a crystal that really has none."], "values": {"binding_energy_from_the_valence_band_top_eV": 66.55, "counted_from": "the valence band's top"}, "structure": {"origin_choice": 2, "cell": {"a": 3.929, "c": 15.15}, "sites": [["Sr", "2c", 0.25, 0.25, 0.0905], ["Sr", "2c", 0.25, 0.25, 0.3234], ["Fe", "2c", 0.25, 0.25, 0.8048], ["O", "2c", 0.25, 0.25, 0.9299], ["O", "4f", 0.75, 0.25, 0.2168], ["Br", "2c", 0.25, 0.25, 0.5848]], "relaxed_in": "r²SCAN+U+rVV10 (U = 2.5 eV on Fe)", "starting_structure": "a measured one from the Crystallography Open Database"}, "ground_state": {"method": "r²SCAN+U+rVV10", "program": "dft", "energy_above_hull_meV_per_atom": 0, "magnetic_order": "antiferromagnetic"}, "notes_on_the_results": {"notes": ["The same calculation in plain r²SCAN gives 68.66 eV. Part of that difference is the core's own, and alike in all of the element's crystals.", "The hole leaves the supercell charged. The DFT code adds 0.33 eV for its periodic images, with the electrons' permittivity of 4.3 to 5.0 that it gives in PBEsol+U."]}, "run_times": {"this_property": ["HSE06 single point (28 atoms, 16 k-points, spin-polarised): 49 s on 16 vCPUs (AMD EPYC).", "PBEsol+U DFPT permittivity and Born charges with their ground state (28 atoms, 36 k-points, further k-points of its own for the field's response, spin-polarised): 82 s on 16 vCPUs (AMD EPYC).", "pydefect, image-charge correction: 2 s on 4 vCPUs (Intel Xeon).", "HSE06 ΔSCF core-level binding energy from a ground state and a core-hole run (112 atoms, 4 k-points, spin-polarised): 85 min on 32 vCPUs (Intel Xeon).", "r²SCAN+U+rVV10 single point (28 atoms, 16 k-points, spin-polarised): 24 s on 4 vCPUs (AMD EPYC).", "r²SCAN single point (28 atoms, 16 k-points, spin-polarised): 20 s on 4 vCPUs (AMD EPYC).", "r²SCAN ΔSCF core-level binding energy from a ground state and a core-hole run (112 atoms, 4 k-points, spin-polarised): 6.3 min on 16 vCPUs (AMD EPYC).", "Together these used 48 vCPU-hours."]}}